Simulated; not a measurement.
{"formula": "InAs", "space_group": "F-43m", "property": "a first look at the mean thermal expansion and, from orthorhombic up, each axis's", "method": {"name": "quasi-harmonic phonons in a learned potential, starting from the crystal as relaxed in r²SCAN+rVV10", "program": "the learned potential PET-MAD", "settings": {"potential": "PET-MAD"}, "run_in": "PET-MAD", "by_quantity": ["bulk modulus: PET-MAD, Reuss's bound at 300 K, on a structure that the potential relaxed and DFT didn't", "Grüneisen parameter, linear thermal expansion: PET-MAD, quasi-harmonic to first order, on a structure that the potential relaxed and DFT didn't, at 300 K", "heat capacity: PET-MAD, quasi-harmonic to first order, at constant pressure, on a structure that the potential relaxed and DFT didn't, at 300 K", "mean linear thermal expansion: PET-MAD, quasi-harmonic to first order, on a structure that the potential relaxed and DFT didn't"], "in_general": "The potential, not DFT, relaxes the crystal, whose phonons are calculated with it pulled and pushed. Grüneisen's relation gives the expansion, at the volume of 0 K. A potential's phonons can change erratically with strain. Which axis expands most is often wrong. The potential gives the forces and stresses. Our own scripts relax the crystal and take its compliance and force constants by finite differences, phonopy interpolates those, and the scripts sum over the modes.", "caveats": ["This first-order formula was chosen here over the full quasi-harmonic one because it matched measured expansions better, and this crystal may have been among those compared."]}, "values": {"mean_linear_thermal_expansion_at_300_K_by_a_learned_potential_in_10⁻⁶/K": 4.7, "mean_linear_thermal_expansion_from_300_to_1000_K_by_a_learned_potential_in_10⁻⁶/K": 5.1, "mean_Grüneisen_parameter_at_300_K_by_a_learned_potential": 0.56, "thermal_pressure_coefficient_at_300_K_by_a_learned_potential_in_MPa/K": 0.77, "Reuss_bulk_modulus_at_300_K_by_a_learned_potential_in_GPa": "54.3 (and 55.4 at 0 K without vibrations)", "heat_capacity_at_constant_pressure_at_300_K_by_a_learned_potential_in_J/(K·mol_of_atoms)": 23.9, "thermal_expansion_along_a_at_300_K_by_a_learned_potential_in_10⁻⁶/K": 4.7, "thermal_expansion_along_b_at_300_K_by_a_learned_potential_in_10⁻⁶/K": 4.7, "thermal_expansion_along_c_at_300_K_by_a_learned_potential_in_10⁻⁶/K": 4.7}, "structure": {"cell": {"a": 6.083}, "sites": [["In", "4a", 0, 0, 0], ["As", "4c", 0.25, 0.25, 0.25]], "relaxed_in": "r²SCAN+rVV10", "starting_structure": "a measured one from the Crystallography Open Database"}, "notes_on_the_results": {"notes": ["Thermal expansion, quasi-harmonic to first order, in the learned potential PET-MAD, which learned r²SCAN. The potential itself relaxed the crystal, to 28.39 Å³ per atom, and every value here is for that structure, which DFT didn't relax. The phonons are on a dense mesh, with the crystal pulled and pushed a little. It leaves out electrons, spins, defects, melting and other changes of phase, and any anharmonicity beyond the modes' shift with strain.", "At 300 K the mean linear coefficient is 4.7 × 10⁻⁶/K. The mean coefficient is 1.7 at 100 K, 4.1 at 200 K, 4.9 at 400 K, 5.1 at 500 K, 5.2 at 700 K, 5.2 at 1000 K and 5.2 at 1300 K, and averages 5.1 from 300 to 1000 K. The modes and the stiffness are kept as at 0 K, so a real crystal's coefficient usually rises further when hot.", "At 300 K the coefficient is the mean Grüneisen parameter, 0.56, times the heat capacity, 1.39 J/(K cm³), over three times the bulk modulus, 54.7 GPa by Reuss's bound, all at the volume that zero-point motion gives at 0 K. The first two multiply to the thermal pressure coefficient, by which the pressure rises at fixed volume: 0.77 MPa/K.", "The lowest third of the modes, at 55 cm⁻¹ on average and with 69% of their kinetic energy on In, have a Grüneisen parameter of −1.00, and add −2.9 × 10⁻⁶/K to the mean coefficient. For the middle third (160 cm⁻¹, 51% on In) those are 1.27 and 3.5, and for the highest (211 cm⁻¹, 69% on As) 1.51 and 4.1.", "Modes with a negative Grüneisen parameter, which stiffen as the crystal swells, take 3.1 × 10⁻⁶/K from the mean coefficient, which is 39% of what the rest adds. They lie at 53 cm⁻¹ on average, with 69% of their kinetic energy on In.", "Zero-point motion changes the static crystal's volume by +0.30%, and warming to 300 K by a further +0.22%. That takes the bulk modulus from the static crystal's 55.4 GPa to 54.3. The heat capacity at 300 K is 23.8 J/(K·mol of atoms) at constant volume, and 23.9 at constant pressure."]}, "run_times": {"this_calculation": ["The learned potential PET-MAD, relaxation (2 atoms): 15 s on 4 vCPUs (AMD EPYC).", "The learned potential PET-MAD, relaxation, and quasi-harmonic phonons in supercells (2-atom unit cell): 35 s on 4 vCPUs (AMD EPYC).", "Together these used 3.3 vCPU-minutes."]}}